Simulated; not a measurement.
{"formula": "Sc4GaN2S", "space_group": "P-6m2", "property": "orbital make-up of the electronic states", "method": {"name": "r²SCAN, with Löwdin's projections of the states", "program": "our DFT code", "known_error": "In our tests on 61 crystals, our DFT code and VASP agreed within 0.05 eV on a centre and 1 point on a share nine times in ten, but another choice of orbitals often changes a share by 10 to 60% of itself, and typically moves a centre by 0.1 eV, or by 0.3 for an early metal's d and 0.7 for a metal's p."}, "notes": ["Our DFT code projects the states on free atoms' orbitals, made orthogonal by Löwdin's method, and our own script averages over energy, so counts and shares are approximate.", "A shell's centre is the mean energy of the middle 80% of its filled states, over all its element's atoms, and its marks are the means around their 10% and 90% points. Its count includes its share of the bonds, so a formally empty shell has one too.", "What a shell has below the lowest energy that is counted, as in the 2s bands of N, O and F, is left out, so its count can be short.", "Energies are from the Fermi level, and states are counted down to −12 eV, or −17 for Ga 4s. A shell may have gaps between its marks, so its centre is a mean and needn't be a level. Weight in a distant band can pull a mark far out, and the centre too.", "Densities of states are of both spins, and are converged to about 5%, except beside narrow peaks and in dips. Those at the Fermi level are averaged over about 0.1 eV, so beside a steep edge they take in its tail.", "The rest of the states lies in shells that aren't named, such as most elements' outer s, or in no orbital, as between the atoms. Most metals' empty p shells aren't projected on, so their neighbours' counts and shares take in part of that weight.", "The d shell of Sc is wide enough to take in part of the neighbours' states, so its weight in the filled states and at the Fermi level can be too high."], "values": {"filled_shells": {"Sc 3d": {"electrons_per_atom": 1.6, "centre_eV": -2.91, "lower_mark_eV": -5.5, "upper_mark_eV": -0.2}, "Ga 4s": {"electrons_per_atom": 1.3, "centre_eV": -5.67, "lower_mark_eV": -7.8, "upper_mark_eV": -3.1}, "Ga 4p": {"electrons_per_atom": 2.3, "centre_eV": -1.77, "lower_mark_eV": -5.9, "upper_mark_eV": -0.5}, "N 2p": {"electrons_per_atom": 4.2, "centre_eV": -4.13, "lower_mark_eV": -5.2, "upper_mark_eV": -3.5}, "S 3p": {"electrons_per_atom": 4.8, "centre_eV": -4.76, "lower_mark_eV": -6.4, "upper_mark_eV": -2.8}}, "states_at_the_fermi_level_per_eV_per_atom": 0.4, "mean_states_per_eV_per_atom_in_ranges_from_the_fermi_level": {"−1.5 to 0 eV": 0.35, "−0.3 to 0 eV": 0.45, "0 to 0.3 eV": 0.37, "0 to 1.5 eV": 0.36}, "shares_at_the_fermi_level_percent": {"Sc 3d": 82, "Ga 4p": 10, "N 2p": 2, "S 3p": 1, "Ga 4s": 1, "the rest": 4}, "states_at_the_fermi_level_per_eV_per_atom_of_its_element": {"Sc 3d": 0.65, "Ga 4s": 0.026, "Ga 4p": 0.32, "N 2p": 0.032, "S 3p": 0.039}}, "structure": {"cell": {"a": 3.301, "c": 12.795}, "sites": [["Sc", "2g", 0, 0, 0.3617], ["Sc", "2h", "1/3", "2/3", 0.1733], ["Ga", "1a", 0, 0, 0], ["N", "2i", "2/3", "1/3", 0.2701], ["S", "1d", "1/3", "2/3", 0.5]], "relaxed_in": "r²SCAN", "starting_structure": "a calculated one from the Open Quantum Materials Database"}, "ground_state": {"method": "r²SCAN", "program": "our DFT code", "energy_above_hull_meV_per_atom": 79, "magnetic_order": "none"}, "notes_on_the_results": {"notes": ["Within 1.5 eV of the Fermi level the density of states, per eV and atom and averaged over about 0.1 eV, is highest (0.49) at −0.90 eV. It stays above half of that from −1.53 to −0.73 eV, which reaches beyond those 1.5 eV. Within 1.5 eV of the Fermi level it is lowest (0.18) at −0.65 eV."]}, "run_times": {"this_property": ["Our DFT code, r²SCAN single point with density of states (8 atoms, 432 k-points, 3,174-point k-mesh for the density of states): 44 s on 4 vCPUs (AMD EPYC)."]}}